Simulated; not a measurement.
{"formula": "CdSe", "space_group": "P6_3mc", "property": "phonon spectrum", "method": {"name": "harmonic phonons by finite displacements in r²SCAN+rVV10", "program": "The DFT code for the forces and phonopy 4.13 for the dynamical matrices, with our own scripts for the force constants, their interpolation and the sums", "known_error": "In our tests of r²SCAN on insulators without moments, the highest optical frequency at Γ, without any longitudinal shift, was typically 1.3% from the measured one (91 crystals) and the entropy at 298 K 1.2% (62), with nine in ten within about 6 and 4%, but one soft polar mode was 30% too low. Those tests had phonopy's usual interpolation, and not this one, which hasn't been tested against measurement. It's least sure for the softest sound waves, which it can make too stiff or too soft, and so for the displacements, above all in layers, chains or molecules."}, "notes": ["The force constants are from frozen waves at 4 distinct wavevectors, on a superlattice that is at least 8 Å across.", "The LO–TO splitting is from Born charges and ε∞ found by perturbation theory with r²SCAN.", "The optical frequencies at Γ are without the shift of the longitudinal modes.", "On a superlattice under 10 Å across the displacements may be off by 5% or more, since it has few of the long waves on which they rest.", "The sums over the modes are given whether or not the crystal survives to each temperature, and leave out anharmonicity and thermal expansion.", "An instability between the calculated wavevectors could be missed, as could a weak one to a uniform strain.", "The Debye temperature is that of a Debye spectrum with the same mean frequency, and can lie far from the usual one, which rests on the sound waves.", "The remaining notes are on the crystal's structure and ground state.", "A crystal with this formula and space group has been made, but this one began from another, predicted structure, and needn't have the same arrangement of atoms."], "caution": "The crystal's structure or ground state is in some doubt; see the notes after the results.", "structure": {"cell": {"a": 4.316, "c": 14.081}, "sites": [["Cd", "2a", 0, 0, 0], ["Cd", "2b", "1/3", "2/3", 0.2501], ["Se", "2a", 0, 0, 0.1877], ["Se", "2b", "1/3", "2/3", 0.4379]], "relaxed_in": "r²SCAN+rVV10", "starting_structure": "a calculated one from the Open Quantum Materials Database"}, "values": {"has_imaginary_modes": false, "highest_frequency_cm-1": 206, "optical_frequencies_at_gamma_cm-1": [26, 26, 27, 27, 31, 31, 84, 85, 123, 167, 168, 168, 170, 170, 172, 172, 174, 174, 189, 199, 199], "highest_longitudinal_frequency_at_gamma_cm-1": 206, "frequencies_at_zone_boundary_cm-1": {"A": [16, 16, 16, 16, 31, 31, 31, 31, 45, 45, 112, 112, 169, 169, 169, 169, 174, 174, 174, 174, 192, 192, 204, 204], "M": [31, 34, 37, 38, 39, 39, 54, 54, 118, 122, 130, 138, 172, 176, 177, 178, 179, 180, 182, 182, 184, 185, 192, 192], "L": [34, 34, 40, 40, 43, 43, 47, 47, 120, 120, 134, 134, 174, 174, 177, 177, 180, 180, 183, 183, 185, 185, 192, 192]}, "dispersion_cm-1": {"(ζ, 0, 0)": {"ζ = 0": [0, 0, 0, 26, 26, 27, 27, 31, 31, 84, 85, 123, 167, 168, 170, 170, 172, 172, 174, 174, 189, 199, 199, 206], "ζ = 1/8*": [14, 18, 29, 30, 35, 37, 42, 43, 48, 85, 85, 122, 168, 170, 172, 173, 174, 175, 175, 176, 189, 196, 196, 204], "ζ = 1/4*": [24, 32, 34, 35, 39, 43, 46, 65, 76, 101, 103, 124, 172, 172, 172, 175, 176, 179, 179, 180, 190, 190, 192, 199], "ζ = 3/8*": [29, 35, 37, 38, 39, 41, 47, 63, 103, 119, 122, 133, 170, 175, 175, 178, 179, 181, 181, 183, 185, 186, 193, 193], "ζ = 1/2": [31, 34, 37, 38, 39, 39, 54, 54, 118, 122, 130, 138, 172, 176, 177, 178, 179, 180, 182, 182, 184, 185, 192, 192]}, "(ζ, ζ, 0)": {"ζ = 0": [0, 0, 0, 26, 26, 27, 27, 31, 31, 84, 85, 123, 167, 168, 170, 170, 172, 172, 174, 174, 189, 199, 199, 206], "ζ = 1/6*": [33, 33, 38, 43, 44, 51, 51, 62, 81, 105, 105, 125, 170, 173, 175, 178, 179, 179, 180, 181, 188, 189, 190, 196], "ζ = 1/4*": [31, 34, 40, 49, 58, 63, 65, 67, 104, 120, 120, 128, 166, 175, 175, 177, 181, 181, 182, 186, 186, 190, 190, 191], "ζ = 1/3*": [27, 37, 37, 47, 69, 69, 74, 74, 117, 121, 121, 123, 168, 170, 170, 173, 182, 183, 183, 187, 189, 189, 192, 192], "ζ = 1/2": [31, 34, 37, 38, 39, 39, 54, 54, 118, 122, 130, 138, 172, 176, 177, 178, 179, 180, 182, 182, 184, 185, 192, 192]}, "(0, 0, ζ)": {"ζ = 0": [0, 0, 0, 26, 26, 27, 27, 31, 31, 84, 85, 123, 168, 168, 170, 170, 172, 172, 174, 174, 189, 199, 199, 206], "ζ = 1/8*": [4, 4, 11, 25, 25, 28, 28, 31, 31, 75, 93, 122, 169, 169, 170, 170, 172, 172, 174, 174, 189, 197, 201, 206], "ζ = 1/4*": [9, 9, 22, 22, 23, 29, 29, 31, 31, 66, 100, 120, 169, 169, 170, 170, 173, 173, 174, 174, 190, 196, 202, 206], "ζ = 3/8*": [13, 13, 20, 20, 30, 30, 31, 31, 34, 56, 107, 117, 169, 169, 169, 169, 173, 173, 174, 174, 191, 194, 203, 205], "ζ = 1/2": [16, 16, 16, 16, 31, 31, 31, 31, 45, 45, 112, 112, 169, 169, 169, 169, 174, 174, 174, 174, 192, 192, 204, 204]}}, "density_of_states": {"bin_width_cm-1": 20, "percent_of_modes": [1, 15, 13, 5, 2, 6, 7, 0, 24, 25, 1]}, "mean_frequency_cm-1": 124, "mean_frequency_by_element_cm-1": {"Cd": 100, "Se": 147}, "debye_temperature_of_the_mean_frequency_K": 237, "widest_gap_cm-1": 28, "branch_groups": [{"branches": 12, "range_cm-1": [0, 138], "kinetic_energy_percent": {"Cd": 72, "Se": 28}}, {"branches": 12, "range_cm-1": [166, 206], "kinetic_energy_percent": {"Se": 72, "Cd": 28}}], "zero_point_energy_meV_per_atom": 23.0, "vibrational_free_energy_meV_per_atom": {"50 K": 21, "100 K": 14, "200 K": -14, "298 K": -54, "600 K": -218, "1000 K": -497}, "vibrational_entropy_J_per_K_mol_atoms": {"50 K": 8.7, "100 K": 19.1, "200 K": 33.8, "298 K": 43.2, "600 K": 60.3, "1000 K": 73.0}, "isochoric_heat_capacity_J_per_K_mol_atoms": {"50 K": 11.1, "100 K": 18.7, "200 K": 23.0, "298 K": 24.0, "600 K": 24.7, "1000 K": 24.9}, "isochoric_specific_heat_at_298_K_J_per_g_K": 0.251, "mean_on_site_force_constant_N_per_m": {"Cd": 90, "Se": 116}, "rms_displacement_along_one_axis_at_298_K_Å": {"Cd": 0.154, "Se": 0.136}, "rms_displacement_along_one_axis_at_0_K_Å": {"Cd": 0.048, "Se": 0.047}, "rms_displacement_by_axis_at_298_K_Å": {"Cd": {"c": 0.159, "perpendicular to c": 0.151}, "Se": {"c": 0.139, "perpendicular to c": 0.135}}}, "measured": ["Measured on CdSe (wurtzite, P63mc): Debye temperature 230 K (80 K).", "Measured on CdSe (wurtzite, P63mc): heat capacity 48.8 J/(mol K) (298 K).", "Measured on CdSe (wurtzite, P63mc): heat capacity 24.4 J/(K·mol of atoms) (298 K).", "Measured on CdSe (wurtzite, P63mc): heat capacity 49.6 J/(mol K) (298 K).", "Measured on CdSe (α, P63mc): standard entropy 84.5 J/(mol K) (single crystal, 298.15 K, vapour pressure).", "Measured on CdSe (hexagonal, P63mc): standard entropy 83.3 J/(mol K) (298 K).", "Measured on CdSe (wurtzite, P63mc): zone-centre LO phonon 217 cm⁻¹.", "Measured on CdSe (hexagonal, P63mc): zone-centre LO phonon 210 cm⁻¹ (298 K)."], "ground_state": {"method": "r²SCAN+rVV10", "program": "dft", "energy_above_hull_meV_per_atom": 0, "magnetic_order": "none"}, "notes_on_the_results": {"notes": ["For the interpolation, each force constant, apart from the dipoles' part, which is summed by Ewald's method, is shared among its pair's periodic images, with weights that fall as the seventh power of their distance, and the shares are then adjusted to meet Born and Huang's conditions of rotational invariance and zero stress. That leaves the modes at the superlattice's own wavevectors as they were calculated.", "The zone's boundary is listed only where a wave doubles the cell. The softest mode there has 60% of its kinetic energy on Cd and 40% on Se, and moves the atoms mostly perpendicular to c.", "The dispersion's lines are in the reciprocal axes of the conventional cell, and run from Γ up to the wave that doubles the primitive cell. A point with * is interpolated, which is least sure for the lowest branches, and can make a real mode imaginary, or an imaginary one real. At ζ = 0 the longitudinal modes have their shift for that direction. On a superlattice under 10 Å across, a low mode with * can be off by half or more, as one was in our test of HfVGe.", "The remaining notes are on the crystal's structure and ground state.", "At its size, the gap in r²SCAN+rVV10 is typically 20 to 40% too narrow, by our tests, and can be under half the real one."]}, "run_times": {"this_property": ["r²SCAN+rVV10 single point (8 atoms, 256 k-points): 29 s on 4 vCPUs (AMD EPYC).", "r²SCAN+rVV10 single point, 28 runs: from 20 s (8 atoms, 256 k-points) to 83 s (16 atoms, 128 k-points) on 16 vCPUs (AMD EPYC), summing to 17 min.", "r²SCAN DFPT permittivity and Born charges with their ground state (8 atoms, 147 k-points, 400-point k-mesh for the density and further k-points of its own for the field's response): 69 s on 16 vCPUs (AMD EPYC).", "phonopy, phonon spectrum and thermal properties from given force constants (8 atoms): 2 s on 4 vCPUs (AMD EPYC).", "phonopy, phonon spectrum and thermal properties from given force constants (8 atoms): 7 s on 1 vCPU (Intel Xeon).", "phonopy, phonon density of states from given force constants (8 atoms): 2 s on 1 vCPU (Intel Xeon).", "phonopy, phonon dispersion from given force constants (8 atoms): 1 s on 1 vCPU (Intel Xeon).", "Together these used 5.0 vCPU-hours."]}}